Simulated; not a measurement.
{"formula": "Zr2Ti4C3As3", "space_group": "C2/c", "property": "orbital make-up of the electronic states", "method": {"name": "r²SCAN, with Löwdin's projections of the states", "program": "our DFT code", "known_error": "In our tests on 61 crystals, our DFT code and VASP agreed within 0.05 eV on a centre and 1 point on a share nine times in ten, but another choice of orbitals often changes a share by 10 to 60% of itself, and typically moves a centre by 0.1 eV, or by 0.3 for an early metal's d and 0.7 for a metal's p."}, "notes": ["Our DFT code projects the states on free atoms' orbitals, made orthogonal by Löwdin's method, and our own script averages over energy, so counts and shares are approximate.", "A shell's centre is the mean energy of the middle 80% of its filled states, over all its element's atoms, and its marks are the means around their 10% and 90% points. Its count includes its share of the bonds, so a formally empty shell has one too.", "Energies are from the Fermi level, and states are counted down to −17 eV. A shell may have gaps between its marks, so its centre is a mean and needn't be a level. Weight in a distant band can pull a mark far out, and the centre too.", "Densities of states are of both spins, and are converged to about 5%, except beside narrow peaks and in dips. Those at the Fermi level are averaged over about 0.1 eV, so beside a steep edge they take in its tail.", "The rest of the states lies in shells that aren't named, such as most elements' outer s, or in no orbital, as between the atoms. Most metals' empty p shells aren't projected on, so their neighbours' counts and shares take in part of that weight."], "values": {"filled_shells": {"Zr 4d": {"electrons_per_atom": 3.0, "centre_eV": null, "lower_mark_eV": null, "upper_mark_eV": -0.4}, "Ti 3d": {"electrons_per_atom": 2.8, "centre_eV": -2.5, "lower_mark_eV": null, "upper_mark_eV": -0.3}, "C 2p": {"electrons_per_atom": 3.4, "centre_eV": -3.25, "lower_mark_eV": -4.8, "upper_mark_eV": -2.3}, "As 4s": {"electrons_per_atom": 1.6, "centre_eV": -11.17, "lower_mark_eV": -12.6, "upper_mark_eV": -8.3}, "As 4p": {"electrons_per_atom": 3.7, "centre_eV": -3.28, "lower_mark_eV": -5.4, "upper_mark_eV": -0.9}}, "states_at_the_fermi_level_per_eV_per_atom": 0.7, "mean_states_per_eV_per_atom_in_ranges_from_the_fermi_level": {"−1.5 to 0 eV": 0.4, "−0.3 to 0 eV": 0.66, "0 to 0.3 eV": 0.53, "0 to 1.5 eV": 0.42}, "shares_at_the_fermi_level_percent": {"Ti 3d": 50, "As 4p": 22, "Zr 4d": 18, "C 2p": 6, "As 4s": 1, "the rest": 3}, "states_at_the_fermi_level_per_eV_per_atom_of_its_element": {"Zr 4d": 0.75, "Ti 3d": 1.05, "C 2p": 0.17, "As 4s": 0.017, "As 4p": 0.63}}, "structure": {"cell": {"a": 9.898, "b": 5.702, "c": 12.637, "beta": 105.09}, "sites": [["Zr", "8f", 0.0486, 0.0829, 0.897], ["Ti", "8f", 0.1146, 0.4172, 0.0929], ["Ti", "8f", 0.2188, 0.417, 0.4071], ["C", "4c", 0.25, 0.25, 0], ["C", "8f", 0.0866, 0.2595, 0.5], ["As", "4e", 0, 0.5597, 0.25], ["As", "8f", 0.1787, 0.0953, 0.2506]], "relaxed_in": "r²SCAN", "starting_structure": "a calculated one from the Open Quantum Materials Database"}, "ground_state": {"method": "r²SCAN", "program": "our DFT code", "energy_above_hull_meV_per_atom": 97, "magnetic_order": "none"}, "notes_on_the_results": {"notes": ["Part of Zr 4d lies far down, among the s bands, which pull its lower mark down to −9.0 eV, and can pull its centre too, which comes out at −3.16 eV, so neither is given as a value.", "Part of Ti 3d lies far down, among the s bands, which pull its lower mark down to −6.9 eV, so that isn't given as a value.", "Within 1.5 eV of the Fermi level the density of states, per eV and atom and averaged over about 0.1 eV, is highest (0.70) at the Fermi level. It stays above half of that from −0.72 to +0.33 eV. Within 1.5 eV of the Fermi level it is lowest (0.24) at +0.60 eV."]}, "run_times": {"this_property": ["Our DFT code, r²SCAN single point with density of states (24 atoms, 192 k-points, 1,176-point k-mesh for the density of states): 3.4 min on 16 vCPUs (Intel Xeon)."]}}